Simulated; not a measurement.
{"material": "amorphous Ge₄₈Sb₅Se₂₉Te₁₈", "family": "selector and phase-change alloys", "design": {"base": "Ge", "second": "Te", "second_percent": 18, "third": "Sb", "third_percent": 5, "fourth": "Se", "fourth_percent": 29}, "nominal_atomic_percent": {"Ge": 48.0, "Sb": 5.0, "Se": 29.0, "Te": 18.0}, "method": "One cell of this glass, which learned potentials quenched from the melt and DFT then relaxed. One cell's values scatter about the glass's. The melts were cooled under a load, which was chosen to bring six trial glasses near their measured densities. So fast a quench leaves more disorder than a real glass has, and the composition may really crystallise or unmix. VASP then calculated the cells in r²SCAN+rVV10 at one k-point, without spin. A cell counts as relaxed if no force is over 0.15 eV/Å. A learned potential proposes how the ions follow a strain or a field, and directions in which it slides are pinned. That can leave one cell's modulus a fifth too high. The moduli are Voigt's averages, an upper bound. Neighbours are counted within 0.4 Å of the sum of their covalent radii but not across four-membered rings, and their means are over the atoms. The mean bond length averages each kind of bond's median. The formation energy is from the elements' crystals and molecules, whose runs had their own cutoff and k-meshes, with no correction. The electrons' responses are plain r²SCAN's. The spectrum is of independent electrons on a finer mesh, with the empty bands raised by HSE06's shift. Tauc's line is fitted where α is 100,000 to 400,000 per cm. The index is at 1550 nm, from that spectrum alone. The index leaves out the defects' absorption, below the Tauc gap or under 0.25 eV in r²SCAN. A nearly gapless cell's index can be a fifth from the others'.", "check_against_measurements": {"summary": "Against measurements on chalcogenide films and glasses, this method's mean error, and its root-mean-square error in a change, were: density 3% low and 4% (32 cases, and 1 with no value); Young's modulus 14% low and 20% (32 cases); index 7% high and 11% (18 cases); dielectric constant κ 4% high and 24% (8 cases, and 2 with no value); Tauc gap 22% low and 29% (27 cases). Over amorphous materials of all sorts, they were 1% high and 2% for 50 bond lengths, and 1% high and 13% for 53 coordination numbers. Between like materials the Tauc gap did no better than predicting no change. There were too few cases to judge dielectric constant κ. No formation energy or thermal conductivity was compared.", "properties": {"density": {"bar": "met", "least_change_taken_as_resolved": "10%"}, "Young's modulus": {"bar": "missed, with an error in a change of 20%, against a bar of 13% and 44% for predicting no change", "least_change_taken_as_resolved": "22%"}, "refractive index": {"bar": "missed, with an error in a change of 11%, against a bar of 3.5% and 22% for predicting no change", "least_change_taken_as_resolved": "13%"}, "mean bond length": {"bar": "missed, with an error in a change of 2.7% among films, against a bar of 2% and 22% for predicting no change", "least_change_taken_as_resolved": "4%"}, "mean coordination number": {"bar": "missed, with an error in a change of 13% (15% among films), against a bar of 10% and 69% for predicting no change", "least_change_taken_as_resolved": "17%"}}, "failed": {"Tauc gap, between like materials": "an error in a change of 29%, against a bar of 9% and 24% for predicting no change"}}, "atoms_in_the_cell": {"Ge": 48, "Sb": 4, "Se": 29, "Te": 18}, "density_g_per_cm3": 5.149, "youngs_modulus_gpa": 35.226, "mean_coordination": 3.03, "mean_bond_length_angstrom": 2.565, "formation_energy_ev_per_atom": -0.039, "static_dielectric_constant": 27.154, "refractive_index": 4.521, "tauc_gap_ev": 0.488, "bulk_modulus_gpa": 24.781, "shear_modulus_gpa": 13.945, "electronic_dielectric_constant": 15.338, "hse06_gap_between_levels_at_gamma_ev": 0.722, "failures": [], "structure_from_the_learned_potential": {"cubic_cell_side_angstrom": 14.067, "positions_angstrom": {"Ge": [[7.759, 8.02, 11.482], [0.001, 10.083, 11.516], [8.648, 0.948, 0.408], [12.412, 1.344, 4.673], [9.353, 7.853, 1.318], [4.558, 6.008, 3.289], [12.168, 9.425, 3.344], [4.437, 7.91, 0.525], [1.953, 10.615, 4.717], [8.019, 8.954, 7.207], [12.5, 0.174, 11.543], [4.541, 4.921, 7.211], [11.568, 10.003, 12.72], [10.885, 8.537, 5.43], [8.641, 0.455, 4.858], [0.618, 0.393, 4.103], [1.478, 0.573, 13.046], [5.564, 12.25, 0.715], [11.865, 3.24, 7.037], [0.743, 2.365, 2.282], [13.66, 3.886, 0.384], [4.285, 8.668, 3.224], [13.794, 11.594, 9.521], [11.844, 0.24, 7.926], [3.045, 2.176, 5.81], [4.049, 9.482, 10.873], [9.425, 7.029, 13.041], [2.695, 5.925, 0.296], [12.273, 8.755, 8.581], [8.14, 7.294, 9.125], [9.426, 12.81, 3.085], [6.572, 13.236, 12.528], [8.621, 12.882, 11.098], [11.134, 4.368, 0.624], [2.606, 9.466, 6.984], [1.224, 3.887, 6.003], [4.716, 3.145, 0.694], [2.505, 13.25, 11.325], [5.385, 7.959, 12.262], [10.84, 5.645, 7.159], [10.223, 2.367, 1.743], [6.778, 5.255, 8.533], [4.681, 5.722, 11.303], [0.332, 12.067, 3.478], [2.311, 10.847, 11.995], [2.58, 8.236, 9.301], [5.089, 11.147, 9.403], [5.709, 11.357, 5.861]], "Sb": [[5.076, 1.982, 4.023], [7.182, 8.774, 2.624], [0.473, 10.345, 1.305], [8.418, 1.645, 9.007]], "Se": [[6.343, 0.434, 5.701], [3.123, 5.858, 9.455], [10.336, 10.016, 7.261], [2.557, 5.893, 6.003], [2.15, 0.002, 5.889], [3.42, 11.637, 7.774], [13.903, 10.452, 7.471], [0.491, 7.955, 10.405], [13.885, 12.935, 13.317], [7.305, 13.781, 1.982], [3.998, 2.679, 7.921], [9.401, 14.009, 7.209], [2.94, 4.372, 2.257], [11.523, 12.427, 9.653], [2.86, 10.82, 0.245], [12.223, 11.672, 4.363], [12.702, 7.223, 6.565], [8.156, 3.676, 7.361], [10.31, 6.341, 9.407], [3.419, 4.177, 12.745], [14.063, 3.708, 8.042], [7.202, 11.202, 8.396], [9.198, 6.75, 5.702], [6.337, 4.147, 10.598], [11.659, 7.585, 12.482], [6.991, 1.58, 12.877], [9.447, 4.658, 13.011], [0.356, 6.169, 0.048], [6.826, 10.105, 0.406]], "Te": [[1.499, 8.412, 3.251], [12.293, 0.793, 1.93], [3.061, 0.834, 0.986], [6.045, 4.51, 4.872], [6.241, 5.958, 1.153], [4.96, 13.691, 10.415], [0.882, 13.969, 9.432], [9.248, 2.922, 4.083], [10.527, 10.182, 1.305], [13.346, 3.956, 4.198], [0.127, 2.667, 12.148], [10.851, 6.13, 2.541], [11.1, 2.355, 9.653], [8.208, 10.799, 4.409], [9.262, 10.213, 11.112], [10.215, 13.349, 13.219], [5.09, 8.552, 6.018], [4.127, 11.569, 3.499]]}}, "structure_relaxed_by_dft": {"cubic_cell_side_angstrom": 14.028, "positions_angstrom": {"Ge": [[7.697, 8.016, 11.459], [0.011, 9.955, 11.46], [8.598, 1.059, 0.438], [12.318, 1.069, 4.683], [9.386, 7.879, 1.386], [4.447, 5.938, 3.288], [12.047, 9.491, 3.362], [4.381, 7.814, 0.523], [1.842, 10.505, 4.819], [7.928, 8.928, 7.215], [12.557, 0.261, 11.447], [4.577, 4.852, 7.183], [11.519, 10.08, 12.653], [10.73, 8.549, 5.4], [8.721, 0.535, 4.829], [0.613, 0.322, 4.061], [1.512, 0.587, 13.032], [5.536, 12.25, 0.872], [11.859, 3.196, 6.88], [0.741, 2.133, 2.261], [13.709, 4.017, 0.455], [4.185, 8.642, 3.159], [13.727, 11.539, 9.518], [11.844, 0.153, 7.856], [3.0, 2.077, 5.848], [4.079, 9.468, 10.856], [9.345, 7.088, 13.048], [2.713, 5.847, 0.199], [12.238, 8.707, 8.568], [8.166, 7.282, 9.112], [9.521, 12.787, 3.082], [6.487, 13.21, 12.595], [8.52, 12.939, 11.107], [11.176, 4.462, 0.472], [2.688, 9.43, 7.014], [1.242, 3.821, 5.974], [4.761, 3.049, 0.725], [2.51, 13.234, 11.275], [5.349, 7.901, 12.245], [10.817, 5.622, 7.07], [10.218, 2.502, 1.696], [6.813, 5.221, 8.482], [4.735, 5.648, 11.268], [0.266, 11.968, 3.529], [2.285, 10.815, 11.913], [2.674, 8.181, 9.246], [5.138, 11.143, 9.389], [5.709, 11.462, 5.8]], "Sb": [[4.979, 1.864, 4.007], [7.139, 8.728, 2.652], [0.423, 10.288, 1.266], [8.495, 1.64, 9.063]], "Se": [[6.358, 0.383, 5.655], [3.168, 5.801, 9.416], [10.205, 9.984, 7.29], [2.573, 5.832, 6.013], [1.972, 13.985, 6.002], [3.372, 11.609, 7.851], [13.895, 10.411, 7.457], [0.495, 7.894, 10.149], [13.863, 12.924, 13.308], [7.359, 13.779, 2.037], [4.057, 2.613, 7.914], [9.361, 13.979, 7.209], [2.877, 4.332, 2.201], [11.457, 12.411, 9.627], [2.822, 10.68, 0.223], [12.12, 11.677, 4.517], [12.635, 7.296, 6.466], [8.196, 3.607, 7.325], [10.347, 6.319, 9.351], [3.514, 4.026, 12.673], [0.011, 3.657, 8.001], [7.218, 11.244, 8.332], [9.087, 6.736, 5.67], [6.398, 4.09, 10.544], [11.574, 7.656, 12.453], [6.875, 1.624, 12.913], [9.322, 4.717, 12.982], [0.443, 6.266, 13.819], [6.795, 10.107, 0.451]], "Te": [[1.379, 8.332, 3.252], [12.189, 0.746, 1.942], [3.163, 0.718, 0.973], [5.984, 4.414, 4.824], [6.265, 5.946, 1.217], [4.974, 13.675, 10.375], [0.836, 13.935, 9.375], [9.265, 3.042, 4.051], [10.424, 10.308, 1.259], [13.356, 3.805, 4.179], [0.151, 2.679, 12.144], [11.072, 6.207, 2.457], [11.187, 2.363, 9.573], [8.152, 10.869, 4.404], [9.112, 10.255, 11.211], [10.192, 13.499, 13.157], [5.039, 8.58, 5.983], [3.983, 11.511, 3.536]]}}, "run_times": ["melt and quench on a learned NEP in LAMMPS, and an anneal on PET-MAD-S 1.6, 6 runs (99 to 101 atoms): 1,180 to 1,227 s each on 4 vCPUs (AMD EPYC).", "r²SCAN+rVV10 relaxation in VASP, 6 runs (99 to 101 atoms): 572 to 1,329 s each on 16 vCPUs (AMD EPYC, Intel Xeon).", "r²SCAN response to a field in VASP, 4 runs (99 to 101 atoms): 2,928 to 4,942 s each on 16 vCPUs (AMD EPYC).", "r²SCAN+rVV10 force constants in VASP, 4 runs (99 to 101 atoms): 459 to 699 s each on 16 vCPUs (AMD EPYC).", "r²SCAN+rVV10 elastic constants in VASP, 6 runs (99 to 101 atoms): 823 to 1,734 s each on 16 vCPUs (AMD EPYC, Intel Xeon).", "HSE06 levels in VASP, 4 runs (99 to 101 atoms): 119 to 214 s each on 16 vCPUs (AMD EPYC, Intel Xeon).", "r²SCAN optical spectrum in VASP, 4 runs (99 to 101 atoms): 360 to 1,070 s each on 16 vCPUs (AMD EPYC, Intel Xeon)."]}